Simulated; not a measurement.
{"formula": "Am4ZrO10", "space_group": "R-3m", "property": "magnetic ground state among collinear orders", "method": {"name": "r²SCAN", "program": "dft", "known_error": "On compounds of Ce, Yb and the actinides in our tests, it told rightly whether a magnet has a net moment or is an antiferromagnet in 29 of 41, and gave moments to 30 of 43 that have no magnetic order."}, "notes": ["The moments are spins alone, and a site's is that within a sphere whose radius is about 0.4 of its atom's shortest bond.", "A label such as Am1 counts that element's sites, in the structure's order.", "The values with spin–orbit coupling rest on a further run, with no atom moved and the spins started along c. All the others leave it out.", "The polarisation is averaged over about 0.1 eV.", "Nearly all the compounds of Am from which the hull is built are copies of like elements' compounds, so a missing competing phase is likelier than usual.", "A partly filled 5f shell has several states in r²SCAN, and a calculation can end in one that is up to 0.1 eV per atom above the lowest, with another gap and another ranking of the magnetic orders. In our tests against measurement, r²SCAN bound trivalent americium too weakly, by about 0.8 eV for each Am atom, and tetravalent by 0.4. So it can make americium divalent where it really isn't.", "The moments on americium are the spins alone, without the orbital moment, which opposes the spin and is usually as large or larger. The real moments on americium, and their order, may be quite different, or they may vanish.", "r²SCAN can give a metal moments that are too large, or that the real one lacks, and can choose the wrong order."], "caution": "Some of these results are doubtful; see the notes after them.", "values": {"magnetic_order": "ferromagnetic", "kind_of_order_is_decided_in_this_method": false, "net_moment_μB_per_formula_unit": 20.0, "magnetisation_T": 1.23, "site_moments_μB": {"Am1": 4.84, "Am2": 4.84, "O1": -0.12, "O2": -0.18, "O3": -0.18, "O4": -0.05, "O5": -0.18}, "spin_polarisation_at_fermi_level_percent": 100, "whole_band_gap_of_the_insulating_spin_eV": 3.64, "with_spin_orbit": {"sizes_of_spin_moments_μB": {"Am": 4.61, "O": {"from": 0.04, "to": 0.15}}, "net_spin_moment_μB_per_formula_unit": 19.35}, "without_it_on_the_same_k_points": {"sizes_of_spin_moments_μB": {"Am": 4.84, "O": {"from": 0.05, "to": 0.18}}, "net_spin_moment_μB_per_formula_unit": 20.0}, "list_of_orders": [{"order": "parallel spins", "energy_meV_per_magnetic_atom": 0}, {"order": "spins opposed in none of the Am1–Am1 pairs at 3.76 Å, none at 3.83 Å, none of the Am1–Am2 pairs at 3.83 Å and all of the Am2–Am2 pairs at 6.33 Å", "energy_meV_per_magnetic_atom": 1.4}, {"order": "spins opposed in none of the Am1–Am1 pairs at 3.76 Å, all at 3.83 Å, none of the Am1–Am2 pairs at 3.83 Å and none of the Am2–Am2 pairs at 6.33 Å", "energy_meV_per_magnetic_atom": 28}]}, "structure": {"cell": {"a": 3.761, "c": 46.212}, "sites": [["Am", "6c", 0, 0, 0.2007], ["Am", "6c", 0, 0, 0.3977], ["Zr", "3a", 0, 0, 0], ["O", "6c", 0, 0, 0.0469], ["O", "6c", 0, 0, 0.1498], ["O", "6c", 0, 0, 0.2516], ["O", "6c", 0, 0, 0.3475], ["O", "6c", 0, 0, 0.4489]], "relaxed_in": "r²SCAN", "starting_structure": "a guess, made by putting other elements into another crystal's structure, with its cell estimated from like compounds, by learned potentials and a fit to DFT's volumes"}, "ground_state": {"method": "r²SCAN", "program": "dft", "energy_above_hull_meV_per_atom": 32}, "notes_on_the_results": {"notes": ["By their coarse meshes of k-points, the list's energies can be several meV off.", "The magnetic order is undecided, since the lowest states are too close to rank with confidence. One of them has opposed spins and no net moment, and the values are for another.", "This is the lowest state found from 17 collinear starts. The list's distances and energies, per Am, are from rougher runs with fewer k-points, on the structure relaxed from parallel spins. With the full k-points, and relaxed only where that promised a gain, the best other state lies 1.2 meV per Am higher. The list leaves out further states, from +30 up.", "It is a half-metal, with its gap in the minority spin. r²SCAN puts the filled 5f levels of americium too high and the empty ones too low, which can close a gap, and then makes its magnetic order and spin polarisation unreliable. Such salts are usually insulators, so the real crystal may well have a gap.", "Spin–orbit coupling takes the ground state's density of states at the Fermi level from 0.59 to 0.73 per eV per atom."]}}